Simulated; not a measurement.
{"material": "amorphous Mg₀.₇B₀.₃O₀.₉₉N₀.₁₁ on GaN", "family": "amorphous insulators on GaN and silicon carbide", "design": {"channel": "GaN", "host": "Mg", "guest": "B", "share": 0.3, "nitrogen": 0.1}, "what": "one periodic stack of amorphous Mg₀.₇B₀.₃O₀.₉₉N₀.₁₁ and GaN(0001), with two interfaces", "formula": "Ga120Mg47B20H18N128O74", "method": "Quenched from the melt with the learned potential PET-MAD, and partly relaxed in r²SCAN with the channel's inner planes held. The barriers use this stack's line-up, HSE06 edges for the channel, and dielectric-dependent PBE0 edges for the vibrating glass. The channel is two mirrored halves, whose backs are capped with hydrogen and face each other across a gap.", "check_against_measurements": {"summary": "Barriers for holes were compared with 18 photoemission values from three groups, mostly of simple oxides on GaN. A change of insulator within one group's values was 0.63 eV off, against 1.03 eV for predicting no change, but among the metal oxides alone it was hardly better than predicting no change. Barriers for electrons failed the same check (1.6 eV off, no better than no change), and oxynitrides, the interface's own dipole and the other properties are unchecked.", "properties": {"barrier for holes": {"bar": "missed, with an error in a change of 0.63 eV, where 0.5 was allowed and predicting no change gives 1.03", "least_change_taken_as_resolved": "0.65 eV"}}, "failed": {"barrier for electrons": "an error in a change of 1.63 eV, against a bar of 0.50 and 1.60 for predicting no change"}}, "known_limit": "Against 12 measured cases on GaN and SiC, ten of this method's conduction edges were within about 0.8 eV, as often high as low. MgO's was about 3 eV too low, and that of an oxide of Al and Ti 1.5 eV too high. So a change in the barrier for electrons between insulators was no better than predicting none.", "caveats": ["By our own rule, a cell is partly crystallised if its cations' strongest Bragg peak is over half a perfect crystal's. Glassy ones have 0.15 to 0.4 of it, and some lie between.", "The hybrid's gaps of these glasses can miss those of real films by about 2 eV either way. Silica's is 9.9 eV against a measured 8.9 (Afanas'ev and Stesmans, 2000), and MgO's barriers on GaN are 2.3 eV for holes and 0.1 for electrons, against a measured 1.2 and 2.8 (Supardan and colleagues, 2019)."], "why_null": "On GaN, this method put the conduction edge about 3 eV too low for MgO, and 1.5 eV too high for an oxide of Al and Ti, so it gives no barrier for electrons for insulators like those.", "against_photoemission": "This very pair wasn't compared. In the check's MgO on GaN, the insulator's conduction edge over the channel's valence edge is 2.91 eV below one group's measured value, and the barrier for holes is 1.12 eV above one group's measured value. Nitrogen moves the valence edge, and this design may miss by another amount.", "quench_ps": 13.8, "partly_crystallised": false, "strongest_bragg_peak_of_the_cations": 0.162, "barriers_ev": {"electrons": null, "holes": 1.704}, "r2scan_gap_at_one_k_point_ev": 1.787, "largest_force_left_ev_angstrom": 0.675, "structure_from_learned_potential": {"lattice_angstrom": [[9.567, 5.524, 0.0], [-9.567, 5.524, 0.0], [0.0, 0.0, 47.985]], "sites_fractional": [["Ga", 0.9973, 0.497, 0.5851], ["Ga", 0.1637, 0.8327, 0.587], ["Ga", 0.0002, 0.0021, 0.5836], ["Ga", 0.1666, 0.3372, 0.584], ["Ga", 0.333, 0.6682, 0.5845], ["Ga", 0.3301, 0.1689, 0.5837], ["Ga", 0.4974, 0.5006, 0.5832], ["Ga", 0.6655, 0.8331, 0.5852], ["Ga", 0.4964, 0.9976, 0.5853], ["Ga", 0.6615, 0.3327, 0.5839], ["Ga", 0.8335, 0.6636, 0.5851], ["Ga", 0.8291, 0.1643, 0.5849], ["N", 0.1635, 0.6666, 0.5722], ["N", 0.3293, 0.9984, 0.5721], ["N", 0.1643, 0.1692, 0.5706], ["N", 0.3318, 0.502, 0.5705], ["N", 0.5002, 0.834, 0.5713], ["N", 0.4975, 0.3337, 0.5703], ["N", 0.6684, 0.6674, 0.5716], ["N", 0.8312, 0.9996, 0.5713], ["N", 0.6632, 0.1656, 0.5717], ["N", 0.8316, 0.4979, 0.5715], ["N", 0.9986, 0.8323, 0.572], ["N", 0.9963, 0.3312, 0.5714], ["Ga", 0.1662, 0.667, 0.5312], ["Ga", 0.3326, 0.9992, 0.5311], ["Ga", 0.1665, 0.1672, 0.5302], ["Ga", 0.333, 0.5004, 0.5302], ["Ga", 0.5003, 0.8335, 0.5307], ["Ga", 0.4998, 0.3333, 0.5301], ["Ga", 0.6674, 0.6672, 0.5308], ["Ga", 0.8329, 0.9999, 0.5307], ["Ga", 0.6662, 0.1663, 0.5308], ["Ga", 0.8333, 0.4999, 0.5306], ["Ga", 0.0003, 0.8329, 0.531], ["Ga", 0.9994, 0.333, 0.5307], ["N", 0.0, 0.5, 0.5173], ["N", 0.1667, 0.8333, 0.5173], ["N", 0.0, 0.0, 0.5173], ["N", 0.1667, 0.3333, 0.5173], ["N", 0.3333, 0.6667, 0.5173], ["N", 0.3333, 0.1667, 0.5173], ["N", 0.5, 0.5, 0.5173], ["N", 0.6667, 0.8333, 0.5173], ["N", 0.5, 0.0, 0.5173], ["N", 0.6667, 0.3333, 0.5173], ["N", 0.8333, 0.6667, 0.5173], ["N", 0.8333, 0.1667, 0.5173], ["Ga", 0.0, 0.5, 0.4765], ["Ga", 0.1667, 0.8333, 0.4765], ["Ga", 0.0, 0.0, 0.4765], ["Ga", 0.1667, 0.3333, 0.4765], ["Ga", 0.3333, 0.6667, 0.4765], ["Ga", 0.3333, 0.1667, 0.4765], ["Ga", 0.5, 0.5, 0.4765], ["Ga", 0.6667, 0.8333, 0.4765], ["Ga", 0.5, 0.0, 0.4765], ["Ga", 0.6667, 0.3333, 0.4765], ["Ga", 0.8333, 0.6667, 0.4765], ["Ga", 0.8333, 0.1667, 0.4765], ["N", 0.1667, 0.6667, 0.4631], ["N", 0.3333, 1.0, 0.4631], ["N", 0.1667, 0.1667, 0.4631], ["N", 0.3333, 0.5, 0.4631], ["N", 0.5, 0.8333, 0.4631], ["N", 0.5, 0.3333, 0.4631], ["N", 0.6667, 0.6667, 0.4631], ["N", 0.8333, 1.0, 0.4631], ["N", 0.6667, 0.1667, 0.4631], ["N", 0.8333, 0.5, 0.4631], ["N", 0.0, 0.8333, 0.4631], ["N", 1.0, 0.3333, 0.4631], ["Ga", 0.1667, 0.6667, 0.4223], ["Ga", 0.3333, 1.0, 0.4223], ["Ga", 0.1667, 0.1667, 0.4223], ["Ga", 0.3333, 0.5, 0.4223], ["Ga", 0.5, 0.8333, 0.4223], ["Ga", 0.5, 0.3333, 0.4223], ["Ga", 0.6667, 0.6667, 0.4223], ["Ga", 0.8333, 1.0, 0.4223], ["Ga", 0.6667, 0.1667, 0.4223], ["Ga", 0.8333, 0.5, 0.4223], ["Ga", 0.0, 0.8333, 0.4223], ["Ga", 1.0, 0.3333, 0.4223], ["N", 0.0, 0.5, 0.409], ["N", 0.1667, 0.8333, 0.409], ["N", 0.0, 0.0, 0.409], ["N", 0.1667, 0.3333, 0.409], ["N", 0.3333, 0.6667, 0.409], ["N", 0.3333, 0.1667, 0.409], ["N", 0.5, 0.5, 0.409], ["N", 0.6667, 0.8333, 0.409], ["N", 0.5, 0.0, 0.409], ["N", 0.6667, 0.3333, 0.409], ["N", 0.8333, 0.6667, 0.409], ["N", 0.8333, 0.1667, 0.409], ["Ga", 0.0, 0.5, 0.3682], ["Ga", 0.1667, 0.8333, 0.3682], ["Ga", 0.0, 0.0, 0.3682], ["Ga", 0.1667, 0.3333, 0.3682], ["Ga", 0.3333, 0.6667, 0.3682], ["Ga", 0.3333, 0.1667, 0.3682], ["Ga", 0.5, 0.5, 0.3682], ["Ga", 0.6667, 0.8333, 0.3682], ["Ga", 0.5, 0.0, 0.3682], ["Ga", 0.6667, 0.3333, 0.3682], ["Ga", 0.8333, 0.6667, 0.3682], ["Ga", 0.8333, 0.1667, 0.3682], ["N", 0.1667, 0.6667, 0.3549], ["N", 0.3333, 1.0, 0.3549], ["N", 0.1667, 0.1667, 0.3549], ["N", 0.3333, 0.5, 0.3549], ["N", 0.5, 0.8333, 0.3549], ["N", 0.5, 0.3333, 0.3549], ["N", 0.6667, 0.6667, 0.3549], ["N", 0.8333, 1.0, 0.3549], ["N", 0.6667, 0.1667, 0.3549], ["N", 0.8333, 0.5, 0.3549], ["N", 0.0, 0.8333, 0.3549], ["N", 1.0, 0.3333, 0.3549], ["H", 0.3333, 1.0, 0.3336], ["H", 0.1667, 0.1667, 0.3336], ["H", 0.3333, 0.5, 0.3336], ["H", 0.5, 0.8333, 0.3336], ["H", 0.6667, 0.6667, 0.3336], ["H", 0.6667, 0.1667, 0.3336], ["H", 0.8333, 0.5, 0.3336], ["H", 0.0, 0.8333, 0.3336], ["H", 1.0, 0.3333, 0.3336], ["Ga", 0.004, 0.5046, 0.0005], ["Ga", 0.168, 0.8351, 0.0031], ["Ga", 0.9981, 0.9962, 0.0003], ["Ga", 0.1697, 0.3373, 0.9964], ["Ga", 0.3316, 0.6666, 0.0], ["Ga", 0.3332, 0.1628, 0.0016], ["Ga", 0.5006, 0.4994, 0.9989], ["Ga", 0.6621, 0.837, 0.9999], ["Ga", 0.5015, 0.0004, 0.0034], ["Ga", 0.6692, 0.3315, 0.9984], ["Ga", 0.8361, 0.6716, 0.0002], ["Ga", 0.84, 0.1736, 0.9959], ["N", 0.1694, 0.67, 0.0146], ["N", 0.3346, 0.0004, 0.0158], ["N", 0.1663, 0.1667, 0.0117], ["N", 0.3339, 0.5002, 0.0126], ["N", 0.4982, 0.8323, 0.0151], ["N", 0.5018, 0.3318, 0.0125], ["N", 0.6654, 0.6696, 0.0122], ["N", 0.8324, 0.0016, 0.0121], ["N", 0.6705, 0.168, 0.013], ["N", 0.8309, 0.501, 0.0126], ["N", 0.0026, 0.8351, 0.0146], ["N", 0.0048, 0.3364, 0.0127], ["Ga", 0.1672, 0.6665, 0.0547], ["Ga", 0.3336, 0.0002, 0.0556], ["Ga", 0.1664, 0.1675, 0.0534], ["Ga", 0.3328, 0.4994, 0.0534], ["Ga", 0.4997, 0.8324, 0.055], ["Ga", 0.5011, 0.3336, 0.0536], ["Ga", 0.6661, 0.6671, 0.0535], ["Ga", 0.8328, 0.0009, 0.0532], ["Ga", 0.6687, 0.1678, 0.0538], ["Ga", 0.8329, 0.4999, 0.0536], ["Ga", 0.0001, 0.8337, 0.0548], ["Ga", 0.0008, 0.3331, 0.0531], ["N", 0.0, 0.5, 0.0675], ["N", 0.1667, 0.8333, 0.0675], ["N", 0.0, 0.0, 0.0675], ["N", 0.1667, 0.3333, 0.0675], ["N", 0.3333, 0.6667, 0.0675], ["N", 0.3333, 0.1667, 0.0675], ["N", 0.5, 0.5, 0.0675], ["N", 0.6667, 0.8333, 0.0675], ["N", 0.5, 0.0, 0.0675], ["N", 0.6667, 0.3333, 0.0675], ["N", 0.8333, 0.6667, 0.0675], ["N", 0.8333, 0.1667, 0.0675], ["Ga", 0.0, 0.5, 0.1082], ["Ga", 0.1667, 0.8333, 0.1082], ["Ga", 0.0, 0.0, 0.1082], ["Ga", 0.1667, 0.3333, 0.1082], ["Ga", 0.3333, 0.6667, 0.1082], ["Ga", 0.3333, 0.1667, 0.1082], ["Ga", 0.5, 0.5, 0.1082], ["Ga", 0.6667, 0.8333, 0.1082], ["Ga", 0.5, 0.0, 0.1082], ["Ga", 0.6667, 0.3333, 0.1082], ["Ga", 0.8333, 0.6667, 0.1082], ["Ga", 0.8333, 0.1667, 0.1082], ["N", 0.1667, 0.6667, 0.1216], ["N", 0.3333, 1.0, 0.1216], ["N", 0.1667, 0.1667, 0.1216], ["N", 0.3333, 0.5, 0.1216], ["N", 0.5, 0.8333, 0.1216], ["N", 0.5, 0.3333, 0.1216], ["N", 0.6667, 0.6667, 0.1216], ["N", 0.8333, 1.0, 0.1216], ["N", 0.6667, 0.1667, 0.1216], ["N", 0.8333, 0.5, 0.1216], ["N", 0.0, 0.8333, 0.1216], ["N", 1.0, 0.3333, 0.1216], ["Ga", 0.1667, 0.6667, 0.1624], ["Ga", 0.3333, 1.0, 0.1624], ["Ga", 0.1667, 0.1667, 0.1624], ["Ga", 0.3333, 0.5, 0.1624], ["Ga", 0.5, 0.8333, 0.1624], ["Ga", 0.5, 0.3333, 0.1624], ["Ga", 0.6667, 0.6667, 0.1624], ["Ga", 0.8333, 1.0, 0.1624], ["Ga", 0.6667, 0.1667, 0.1624], ["Ga", 0.8333, 0.5, 0.1624], ["Ga", 0.0, 0.8333, 0.1624], ["Ga", 1.0, 0.3333, 0.1624], ["N", 0.0, 0.5, 0.1757], ["N", 0.1667, 0.8333, 0.1757], ["N", 0.0, 0.0, 0.1757], ["N", 0.1667, 0.3333, 0.1757], ["N", 0.3333, 0.6667, 0.1757], ["N", 0.3333, 0.1667, 0.1757], ["N", 0.5, 0.5, 0.1757], ["N", 0.6667, 0.8333, 0.1757], ["N", 0.5, 0.0, 0.1757], ["N", 0.6667, 0.3333, 0.1757], ["N", 0.8333, 0.6667, 0.1757], ["N", 0.8333, 0.1667, 0.1757], ["Ga", 0.0, 0.5, 0.2165], ["Ga", 0.1667, 0.8333, 0.2165], ["Ga", 0.0, 0.0, 0.2165], ["Ga", 0.1667, 0.3333, 0.2165], ["Ga", 0.3333, 0.6667, 0.2165], ["Ga", 0.3333, 0.1667, 0.2165], ["Ga", 0.5, 0.5, 0.2165], ["Ga", 0.6667, 0.8333, 0.2165], ["Ga", 0.5, 0.0, 0.2165], ["Ga", 0.6667, 0.3333, 0.2165], ["Ga", 0.8333, 0.6667, 0.2165], ["Ga", 0.8333, 0.1667, 0.2165], ["N", 0.1667, 0.6667, 0.2298], ["N", 0.3333, 1.0, 0.2298], ["N", 0.1667, 0.1667, 0.2298], ["N", 0.3333, 0.5, 0.2298], ["N", 0.5, 0.8333, 0.2298], ["N", 0.5, 0.3333, 0.2298], ["N", 0.6667, 0.6667, 0.2298], ["N", 0.8333, 1.0, 0.2298], ["N", 0.6667, 0.1667, 0.2298], ["N", 0.8333, 0.5, 0.2298], ["N", 0.0, 0.8333, 0.2298], ["N", 1.0, 0.3333, 0.2298], ["H", 0.3333, 1.0, 0.2511], ["H", 0.1667, 0.1667, 0.2511], ["H", 0.3333, 0.5, 0.2511], ["H", 0.5, 0.8333, 0.2511], ["H", 0.6667, 0.6667, 0.2511], ["H", 0.6667, 0.1667, 0.2511], ["H", 0.8333, 0.5, 0.2511], ["H", 0.0, 0.8333, 0.2511], ["H", 1.0, 0.3333, 0.2511], ["O", 0.6256, 0.5409, 0.7731], ["O", 0.0029, 0.8791, 0.7521], ["O", 0.8967, 0.4978, 0.6806], ["O", 0.8553, 0.7224, 0.9637], ["Mg", 0.3531, 0.6567, 0.6941], ["N", 0.1411, 0.943, 0.8861], ["O", 0.9972, 0.2791, 0.6772], ["O", 0.9797, 0.9784, 0.961], ["O", 0.7362, 0.9613, 0.8959], ["O", 0.1394, 0.178, 0.6666], ["O", 0.6527, 0.3346, 0.623], ["Mg", 0.759, 0.5393, 0.6992], ["Mg", 0.4821, 0.3411, 0.7426], ["O", 0.1654, 0.5281, 0.8323], ["O", 0.2779, 0.3655, 0.8115], ["Mg", 0.0811, 0.6093, 0.703], ["O", 0.1403, 0.3788, 0.7733], ["Mg", 0.6511, 0.12, 0.9471], ["Mg", 0.2603, 0.6883, 0.8713], ["Mg", 0.6695, 0.8057, 0.9258], ["N", 0.848, 0.194, 0.957], ["O", 0.6112, 0.0069, 0.7644], ["O", 0.0535, 0.7553, 0.7196], ["Mg", 0.9405, 0.9115, 0.8871], ["Mg", 0.3559, 0.5197, 0.9441], ["Mg", 0.8117, 0.0984, 0.8262], ["O", 0.826, 0.1615, 0.6241], ["B", 0.4845, 0.478, 0.6862], ["Mg", 0.8424, 0.8312, 0.636], ["Mg", 0.87, 0.3875, 0.9447], ["O", 0.2632, 0.8872, 0.7664], ["O", 0.63, 0.5691, 0.6757], ["B", 0.8563, 0.0825, 0.8889], ["B", 0.4509, 0.1663, 0.8264], ["O", 0.8691, 0.1631, 0.866], ["O", 0.1562, 0.831, 0.6265], ["Mg", 0.2421, 0.42, 0.736], ["Mg", 0.1752, 0.0151, 0.6428], ["Mg", 0.456, 0.0507, 0.7669], ["O", 0.138, 0.506, 0.8907], ["Mg", 0.8135, 0.1553, 0.7693], ["B", 0.5981, 0.8436, 0.6902], ["Mg", 0.4694, 0.4218, 0.8007], ["O", 0.8367, 0.2763, 0.8039], ["O", 0.6689, 0.8236, 0.7627], ["O", 0.4428, 0.332, 0.6762], ["O", 0.8863, 0.0637, 0.7925], ["Mg", 0.8344, 0.2946, 0.6955], ["O", 0.9129, 0.452, 0.9069], ["Mg", 0.6321, 0.7583, 0.8423], ["O", 0.1939, 0.6604, 0.6693], ["Mg", 0.5072, 0.1817, 0.6937], ["O", 0.4447, 0.6385, 0.8634], ["O", 0.4374, 0.8007, 0.8935], ["Mg", 0.6511, 0.4996, 0.6391], ["Mg", 0.3295, 0.8326, 0.6458], ["B", 0.6841, 0.6303, 0.7965], ["Mg", 0.1989, 0.9458, 0.7353], ["N", 0.7454, 0.941, 0.6841], ["Mg", 0.0059, 0.1649, 0.9447], ["B", 0.8429, 0.9059, 0.6833], ["O", 0.9786, 0.1214, 0.9036], ["O", 0.9898, 0.485, 0.6241], ["B", 0.578, 0.8692, 0.7686], ["O", 0.528, 0.3069, 0.8208], ["Mg", 0.1711, 0.6947, 0.9461], ["Mg", 0.0032, 0.1772, 0.6383], ["O", 0.0023, 0.0052, 0.6224], ["O", 0.4723, 0.4811, 0.717], ["Mg", 0.0051, 0.6462, 0.6454], ["Mg", 0.2998, 0.4613, 0.846], ["B", 0.1233, 0.8231, 0.8963], ["O", 0.6207, 0.9348, 0.8378], ["Mg", 0.4971, 0.6669, 0.6412], ["Mg", 0.2009, 0.9185, 0.8456], ["O", 0.6643, 0.3106, 0.9585], ["O", 0.5847, 0.608, 0.8167], ["B", 0.4658, 0.8295, 0.9597], ["Mg", 0.1712, 0.5125, 0.6412], ["Mg", 0.6193, 0.6629, 0.7378], ["Mg", 0.4513, 0.8866, 0.8159], ["O", 0.3844, 0.5188, 0.6718], ["O", 0.932, 0.8724, 0.675], ["B", 0.9022, 0.8429, 0.9494], ["Mg", 0.0653, 0.7925, 0.7878], ["O", 0.4991, 0.638, 0.9125], ["Mg", 0.6567, 0.007, 0.6464], ["B", 0.1828, 0.6532, 0.8212], ["Mg", 0.8604, 0.8973, 0.7761], ["B", 0.5209, 0.1848, 0.9021], ["O", 0.3623, 0.1225, 0.963], ["O", 0.2083, 0.874, 0.9637], ["O", 0.8364, 0.657, 0.6251], ["O", 0.6667, 0.1885, 0.6701], ["O", 0.5033, 0.8327, 0.6692], ["Mg", 0.5871, 0.9699, 0.8763], ["Mg", 0.33, 0.3441, 0.6422], ["B", 0.9489, 0.7703, 0.7324], ["O", 0.181, 0.3359, 0.9578], ["Mg", 0.6689, 0.2822, 0.8015], ["O", 0.5881, 0.1203, 0.9015], ["Mg", 0.4955, 0.3161, 0.9478], ["O", 0.0445, 0.8781, 0.8228], ["Mg", 0.0354, 0.4185, 0.8013], ["O", 0.6711, 0.8312, 0.6242], ["N", 0.464, 0.9655, 0.9616], ["B", 0.0428, 0.5449, 0.9001], ["O", 0.3281, 0.1786, 0.6218], ["O", 0.2245, 0.5924, 0.7272], ["N", 0.8306, 0.7283, 0.8008], ["O", 0.3585, 0.1107, 0.8476], ["O", 0.6065, 0.8529, 0.961], ["N", 0.3471, 0.6926, 0.96], ["O", 0.4922, 0.9959, 0.6239], ["O", 0.3364, 0.6718, 0.6228], ["O", 0.1118, 0.6311, 0.7947], ["Mg", 0.2759, 0.1692, 0.878], ["B", 0.3426, 0.9869, 0.9616], ["Mg", 0.0647, 0.3068, 0.8825], ["O", 0.4947, 0.5034, 0.6214], ["O", 0.8044, 0.2752, 0.7369], ["O", 0.6529, 0.3494, 0.7177], ["O", 0.8564, 0.8317, 0.9224], ["Mg", 0.8089, 0.3224, 0.6401], ["N", 0.2617, 0.7829, 0.8348], ["B", 0.8998, 0.8084, 0.8258], ["O", 0.1675, 0.3476, 0.6227], ["O", 0.1509, 0.2579, 0.7118], ["O", 0.8389, 0.8263, 0.85], ["O", 0.485, 0.0845, 0.8092], ["B", 0.2416, 0.3562, 0.7844], ["O", 0.4511, 0.2457, 0.9058], ["O", 0.2304, 0.3089, 0.8715], ["B", 0.4607, 0.6883, 0.8906], ["O", 0.5435, 0.7586, 0.7121], ["O", 0.3324, 0.3454, 0.7655], ["Mg", 0.4825, 0.1583, 0.6392], ["Mg", 0.2635, 0.7065, 0.7631], ["O", 0.8111, 0.6895, 0.7266], ["O", 0.3356, 0.0512, 0.6699], ["Mg", 0.2744, 0.1815, 0.695], ["B", 0.6938, 0.2968, 0.7397], ["O", 0.4481, 0.7819, 0.7809], ["O", 0.488, 0.4736, 0.9612], ["O", 0.0155, 0.5419, 0.9638], ["N", 0.1151, 0.7023, 0.9035], ["O", 0.6063, 0.261, 0.7626], ["B", 0.0921, 0.2415, 0.6864], ["O", 0.3644, 0.1334, 0.7267]]}, "structure_after_r2scan": {"lattice_angstrom": [[9.567, 5.524, 0.0], [-9.567, 5.524, 0.0], [0.0, 0.0, 47.985]], "sites_fractional": [["Ga", 0.998, 0.498, 0.5848], ["Ga", 0.165, 0.8344, 0.5868], ["Ga", 0.0021, 0.0037, 0.5837], ["Ga", 0.1678, 0.3382, 0.5843], ["Ga", 0.3349, 0.6703, 0.5843], ["Ga", 0.3331, 0.1712, 0.5838], ["Ga", 0.499, 0.5018, 0.5837], ["Ga", 0.6669, 0.8357, 0.5854], ["Ga", 0.4967, 0.9998, 0.5847], ["Ga", 0.6647, 0.3348, 0.585], ["Ga", 0.8345, 0.6664, 0.5848], ["Ga", 0.831, 0.1676, 0.5859], ["N", 0.165, 0.6683, 0.5721], ["N", 0.3298, 0.0002, 0.5717], ["N", 0.1665, 0.1709, 0.5708], ["N", 0.3333, 0.503, 0.5707], ["N", 0.502, 0.8362, 0.5713], ["N", 0.5009, 0.336, 0.5707], ["N", 0.6689, 0.6699, 0.5717], ["N", 0.8329, 0.0022, 0.5718], ["N", 0.6653, 0.168, 0.572], ["N", 0.8325, 0.5, 0.5716], ["N", 0.0001, 0.8343, 0.5718], ["N", 0.9978, 0.3323, 0.5715], ["Ga", 0.1664, 0.6672, 0.5312], ["Ga", 0.3324, 0.9995, 0.531], ["Ga", 0.1668, 0.1675, 0.5304], ["Ga", 0.3332, 0.5003, 0.5304], ["Ga", 0.5006, 0.8338, 0.5307], ["Ga", 0.5004, 0.3337, 0.5304], ["Ga", 0.6673, 0.6675, 0.5309], ["Ga", 0.833, 0.0004, 0.531], ["Ga", 0.6667, 0.1669, 0.5311], ["Ga", 0.8332, 0.4999, 0.5308], ["Ga", 0.0004, 0.8332, 0.5309], ["Ga", 0.9995, 0.3329, 0.5308], ["N", 0.0, 0.5, 0.5173], ["N", 0.1667, 0.8333, 0.5173], ["N", 0.0, 0.0, 0.5173], ["N", 0.1667, 0.3333, 0.5173], ["N", 0.3333, 0.6667, 0.5173], ["N", 0.3333, 0.1667, 0.5173], ["N", 0.5, 0.5, 0.5173], ["N", 0.6667, 0.8333, 0.5173], ["N", 0.5, 0.0, 0.5173], ["N", 0.6667, 0.3333, 0.5173], ["N", 0.8333, 0.6667, 0.5173], ["N", 0.8333, 0.1667, 0.5173], ["Ga", 0.0, 0.5, 0.4765], ["Ga", 0.1667, 0.8333, 0.4765], ["Ga", 0.0, 0.0, 0.4765], ["Ga", 0.1667, 0.3333, 0.4765], ["Ga", 0.3333, 0.6667, 0.4765], ["Ga", 0.3333, 0.1667, 0.4765], ["Ga", 0.5, 0.5, 0.4765], ["Ga", 0.6667, 0.8333, 0.4765], ["Ga", 0.5, 0.0, 0.4765], ["Ga", 0.6667, 0.3333, 0.4765], ["Ga", 0.8333, 0.6667, 0.4765], ["Ga", 0.8333, 0.1667, 0.4765], ["N", 0.1667, 0.6667, 0.4631], ["N", 0.3333, 1.0, 0.4631], ["N", 0.1667, 0.1667, 0.4631], ["N", 0.3333, 0.5, 0.4631], ["N", 0.5, 0.8333, 0.4631], ["N", 0.5, 0.3333, 0.4631], ["N", 0.6667, 0.6667, 0.4631], ["N", 0.8333, 1.0, 0.4631], ["N", 0.6667, 0.1667, 0.4631], ["N", 0.8333, 0.5, 0.4631], ["N", 0.0, 0.8333, 0.4631], ["N", 1.0, 0.3333, 0.4631], ["Ga", 0.1667, 0.6667, 0.4223], ["Ga", 0.3333, 1.0, 0.4223], ["Ga", 0.1667, 0.1667, 0.4223], ["Ga", 0.3333, 0.5, 0.4223], ["Ga", 0.5, 0.8333, 0.4223], ["Ga", 0.5, 0.3333, 0.4223], ["Ga", 0.6667, 0.6667, 0.4223], ["Ga", 0.8333, 1.0, 0.4223], ["Ga", 0.6667, 0.1667, 0.4223], ["Ga", 0.8333, 0.5, 0.4223], ["Ga", 0.0, 0.8333, 0.4223], ["Ga", 1.0, 0.3333, 0.4223], ["N", 0.0, 0.5, 0.409], ["N", 0.1667, 0.8333, 0.409], ["N", 0.0, 0.0, 0.409], ["N", 0.1667, 0.3333, 0.409], ["N", 0.3333, 0.6667, 0.409], ["N", 0.3333, 0.1667, 0.409], ["N", 0.5, 0.5, 0.409], ["N", 0.6667, 0.8333, 0.409], ["N", 0.5, 0.0, 0.409], ["N", 0.6667, 0.3333, 0.409], ["N", 0.8333, 0.6667, 0.409], ["N", 0.8333, 0.1667, 0.409], ["Ga", 0.0, 0.5, 0.3682], ["Ga", 0.1667, 0.8333, 0.3682], ["Ga", 0.0, 0.0, 0.3682], ["Ga", 0.1667, 0.3333, 0.3682], ["Ga", 0.3333, 0.6667, 0.3682], ["Ga", 0.3333, 0.1667, 0.3682], ["Ga", 0.5, 0.5, 0.3682], ["Ga", 0.6667, 0.8333, 0.3682], ["Ga", 0.5, 0.0, 0.3682], ["Ga", 0.6667, 0.3333, 0.3682], ["Ga", 0.8333, 0.6667, 0.3682], ["Ga", 0.8333, 0.1667, 0.3682], ["N", 0.1667, 0.6667, 0.3549], ["N", 0.3333, 1.0, 0.3549], ["N", 0.1667, 0.1667, 0.3549], ["N", 0.3333, 0.5, 0.3549], ["N", 0.5, 0.8333, 0.3549], ["N", 0.5, 0.3333, 0.3549], ["N", 0.6667, 0.6667, 0.3549], ["N", 0.8333, 1.0, 0.3549], ["N", 0.6667, 0.1667, 0.3549], ["N", 0.8333, 0.5, 0.3549], ["N", 0.0, 0.8333, 0.3549], ["N", 1.0, 0.3333, 0.3549], ["H", 0.3333, 1.0, 0.3336], ["H", 0.1667, 0.1667, 0.3336], ["H", 0.3333, 0.5, 0.3336], ["H", 0.5, 0.8333, 0.3336], ["H", 0.6667, 0.6667, 0.3336], ["H", 0.6667, 0.1667, 0.3336], ["H", 0.8333, 0.5, 0.3336], ["H", 0.0, 0.8333, 0.3336], ["H", 1.0, 0.3333, 0.3336], ["Ga", 0.0014, 0.5019, 0.0004], ["Ga", 0.1664, 0.8328, 0.0029], ["Ga", 0.9958, 0.9927, 1.0], ["Ga", 0.1664, 0.3334, 0.9961], ["Ga", 0.3296, 0.6634, 0.9999], ["Ga", 0.332, 0.1602, 0.0014], ["Ga", 0.4978, 0.4965, 0.9985], ["Ga", 0.6603, 0.8338, 0.9995], ["Ga", 0.5001, 0.9975, 0.003], ["Ga", 0.6683, 0.3295, 0.998], ["Ga", 0.8338, 0.6688, 0.0001], ["Ga", 0.8366, 0.1696, 0.9959], ["N", 0.1672, 0.6674, 0.0145], ["N", 0.3335, 0.998, 0.0156], ["N", 0.1646, 0.1635, 0.0115], ["N", 0.3313, 0.4968, 0.0125], ["N", 0.497, 0.83, 0.0149], ["N", 0.5005, 0.3296, 0.0122], ["N", 0.6632, 0.6667, 0.0121], ["N", 0.8307, 0.9982, 0.0121], ["N", 0.6682, 0.1657, 0.0129], ["N", 0.8292, 0.4989, 0.0125], ["N", 0.001, 0.8325, 0.0145], ["N", 0.0024, 0.3338, 0.0126], ["Ga", 0.167, 0.6663, 0.0546], ["Ga", 0.3336, 0.9999, 0.0555], ["Ga", 0.166, 0.1671, 0.0532], ["Ga", 0.3324, 0.4989, 0.0533], ["Ga", 0.4996, 0.8323, 0.0548], ["Ga", 0.5011, 0.3334, 0.0535], ["Ga", 0.6657, 0.6668, 0.0534], ["Ga", 0.8324, 0.0004, 0.0532], ["Ga", 0.6682, 0.1675, 0.0537], ["Ga", 0.8325, 0.4996, 0.0535], ["Ga", 0.9999, 0.8335, 0.0547], ["Ga", 0.0006, 0.3328, 0.0531], ["N", 0.0, 0.5, 0.0675], ["N", 0.1667, 0.8333, 0.0675], ["N", 0.0, 0.0, 0.0675], ["N", 0.1667, 0.3333, 0.0675], ["N", 0.3333, 0.6667, 0.0675], ["N", 0.3333, 0.1667, 0.0675], ["N", 0.5, 0.5, 0.0675], ["N", 0.6667, 0.8333, 0.0675], ["N", 0.5, 0.0, 0.0675], ["N", 0.6667, 0.3333, 0.0675], ["N", 0.8333, 0.6667, 0.0675], ["N", 0.8333, 0.1667, 0.0675], ["Ga", 0.0, 0.5, 0.1082], ["Ga", 0.1667, 0.8333, 0.1082], ["Ga", 0.0, 0.0, 0.1082], ["Ga", 0.1667, 0.3333, 0.1082], ["Ga", 0.3333, 0.6667, 0.1082], ["Ga", 0.3333, 0.1667, 0.1082], ["Ga", 0.5, 0.5, 0.1082], ["Ga", 0.6667, 0.8333, 0.1082], ["Ga", 0.5, 0.0, 0.1082], ["Ga", 0.6667, 0.3333, 0.1082], ["Ga", 0.8333, 0.6667, 0.1082], ["Ga", 0.8333, 0.1667, 0.1082], ["N", 0.1667, 0.6667, 0.1216], ["N", 0.3333, 1.0, 0.1216], ["N", 0.1667, 0.1667, 0.1216], ["N", 0.3333, 0.5, 0.1216], ["N", 0.5, 0.8333, 0.1216], ["N", 0.5, 0.3333, 0.1216], ["N", 0.6667, 0.6667, 0.1216], ["N", 0.8333, 1.0, 0.1216], ["N", 0.6667, 0.1667, 0.1216], ["N", 0.8333, 0.5, 0.1216], ["N", 0.0, 0.8333, 0.1216], ["N", 1.0, 0.3333, 0.1216], ["Ga", 0.1667, 0.6667, 0.1624], ["Ga", 0.3333, 1.0, 0.1624], ["Ga", 0.1667, 0.1667, 0.1624], ["Ga", 0.3333, 0.5, 0.1624], ["Ga", 0.5, 0.8333, 0.1624], ["Ga", 0.5, 0.3333, 0.1624], ["Ga", 0.6667, 0.6667, 0.1624], ["Ga", 0.8333, 1.0, 0.1624], ["Ga", 0.6667, 0.1667, 0.1624], ["Ga", 0.8333, 0.5, 0.1624], ["Ga", 0.0, 0.8333, 0.1624], ["Ga", 1.0, 0.3333, 0.1624], ["N", 0.0, 0.5, 0.1757], ["N", 0.1667, 0.8333, 0.1757], ["N", 0.0, 0.0, 0.1757], ["N", 0.1667, 0.3333, 0.1757], ["N", 0.3333, 0.6667, 0.1757], ["N", 0.3333, 0.1667, 0.1757], ["N", 0.5, 0.5, 0.1757], ["N", 0.6667, 0.8333, 0.1757], ["N", 0.5, 0.0, 0.1757], ["N", 0.6667, 0.3333, 0.1757], ["N", 0.8333, 0.6667, 0.1757], ["N", 0.8333, 0.1667, 0.1757], ["Ga", 0.0, 0.5, 0.2165], ["Ga", 0.1667, 0.8333, 0.2165], ["Ga", 0.0, 0.0, 0.2165], ["Ga", 0.1667, 0.3333, 0.2165], ["Ga", 0.3333, 0.6667, 0.2165], ["Ga", 0.3333, 0.1667, 0.2165], ["Ga", 0.5, 0.5, 0.2165], ["Ga", 0.6667, 0.8333, 0.2165], ["Ga", 0.5, 0.0, 0.2165], ["Ga", 0.6667, 0.3333, 0.2165], ["Ga", 0.8333, 0.6667, 0.2165], ["Ga", 0.8333, 0.1667, 0.2165], ["N", 0.1667, 0.6667, 0.2298], ["N", 0.3333, 1.0, 0.2298], ["N", 0.1667, 0.1667, 0.2298], ["N", 0.3333, 0.5, 0.2298], ["N", 0.5, 0.8333, 0.2298], ["N", 0.5, 0.3333, 0.2298], ["N", 0.6667, 0.6667, 0.2298], ["N", 0.8333, 1.0, 0.2298], ["N", 0.6667, 0.1667, 0.2298], ["N", 0.8333, 0.5, 0.2298], ["N", 0.0, 0.8333, 0.2298], ["N", 1.0, 0.3333, 0.2298], ["H", 0.3333, 1.0, 0.2511], ["H", 0.1667, 0.1667, 0.2511], ["H", 0.3333, 0.5, 0.2511], ["H", 0.5, 0.8333, 0.2511], ["H", 0.6667, 0.6667, 0.2511], ["H", 0.6667, 0.1667, 0.2511], ["H", 0.8333, 0.5, 0.2511], ["H", 0.0, 0.8333, 0.2511], ["H", 1.0, 0.3333, 0.2511], ["O", 0.6679, 0.5042, 0.7813], ["O", 0.9834, 0.8968, 0.7434], ["O", 0.885, 0.5117, 0.6747], ["O", 0.8503, 0.7158, 0.9634], ["Mg", 0.3303, 0.6403, 0.6938], ["N", 0.1381, 0.9262, 0.8868], ["O", 0.9845, 0.2428, 0.6789], ["O", 0.9754, 0.9712, 0.9608], ["O", 0.7179, 0.9431, 0.8946], ["O", 0.1501, 0.1754, 0.6666], ["O", 0.6584, 0.3385, 0.6241], ["Mg", 0.7515, 0.5314, 0.6987], ["Mg", 0.5007, 0.3544, 0.745], ["O", 0.1481, 0.511, 0.8328], ["O", 0.2948, 0.3733, 0.8142], ["Mg", 0.0598, 0.5967, 0.7011], ["O", 0.1553, 0.379, 0.7754], ["Mg", 0.6461, 0.1159, 0.9459], ["Mg", 0.2593, 0.6815, 0.8665], ["Mg", 0.6622, 0.7951, 0.9247], ["N", 0.8415, 0.1842, 0.9572], ["O", 0.5698, 0.9707, 0.77], ["O", 0.0334, 0.7447, 0.7181], ["Mg", 0.9408, 0.9063, 0.8864], ["Mg", 0.3494, 0.5136, 0.943], ["Mg", 0.794, 0.0911, 0.8262], ["O", 0.8287, 0.1664, 0.6252], ["B", 0.4827, 0.4776, 0.6863], ["Mg", 0.8441, 0.8364, 0.6363], ["Mg", 0.8732, 0.3769, 0.9442], ["O", 0.2427, 0.8661, 0.7658], ["O", 0.6263, 0.5748, 0.6758], ["B", 0.8384, 0.0659, 0.8885], ["B", 0.4503, 0.1565, 0.8289], ["O", 0.8494, 0.1492, 0.8662], ["O", 0.1574, 0.8344, 0.6263], ["Mg", 0.2438, 0.4134, 0.7373], ["Mg", 0.1834, 0.0219, 0.6426], ["Mg", 0.4313, 0.0444, 0.7668], ["O", 0.1695, 0.5106, 0.8895], ["Mg", 0.7679, 0.1278, 0.7713], ["B", 0.5755, 0.8521, 0.6912], ["Mg", 0.4872, 0.4271, 0.8055], ["O", 0.8202, 0.2703, 0.8029], ["O", 0.6517, 0.8053, 0.762], ["O", 0.4469, 0.3333, 0.6771], ["O", 0.8608, 0.0497, 0.7922], ["Mg", 0.7988, 0.1739, 0.6968], ["O", 0.9433, 0.4124, 0.906], ["Mg", 0.6312, 0.7603, 0.841], ["O", 0.1884, 0.6561, 0.6689], ["Mg", 0.5075, 0.1735, 0.6949], ["O", 0.4393, 0.6292, 0.8618], ["O", 0.4246, 0.7919, 0.8909], ["Mg", 0.658, 0.5053, 0.6398], ["Mg", 0.3279, 0.8367, 0.6462], ["B", 0.7185, 0.6236, 0.799], ["Mg", 0.1785, 0.9333, 0.7357], ["N", 0.7266, 0.9595, 0.6911], ["Mg", 0.9974, 0.154, 0.9442], ["B", 0.8195, 0.92, 0.6856], ["O", 0.9592, 0.1045, 0.9037], ["O", 0.9933, 0.4885, 0.6235], ["B", 0.5491, 0.8344, 0.7697], ["O", 0.5344, 0.2966, 0.8239], ["Mg", 0.1662, 0.6891, 0.9461], ["Mg", 0.0063, 0.1769, 0.6389], ["O", 0.0058, 0.007, 0.6225], ["O", 0.4724, 0.4829, 0.7174], ["Mg", 0.0022, 0.6489, 0.6439], ["Mg", 0.2783, 0.4438, 0.8497], ["B", 0.116, 0.8022, 0.8958], ["O", 0.6021, 0.9263, 0.8361], ["Mg", 0.4979, 0.6678, 0.6418], ["Mg", 0.2139, 0.9229, 0.8463], ["O", 0.6648, 0.3087, 0.958], ["O", 0.6154, 0.618, 0.8162], ["B", 0.463, 0.8232, 0.9595], ["Mg", 0.1736, 0.5185, 0.6394], ["Mg", 0.6117, 0.6773, 0.7311], ["Mg", 0.4371, 0.8778, 0.8114], ["O", 0.3802, 0.5156, 0.6719], ["O", 0.9041, 0.8857, 0.6758], ["B", 0.8972, 0.836, 0.9489], ["Mg", 0.0829, 0.7845, 0.7949], ["O", 0.4884, 0.6322, 0.9113], ["Mg", 0.6501, 0.0077, 0.6438], ["B", 0.1637, 0.6302, 0.8194], ["Mg", 0.8538, 0.8928, 0.7742], ["B", 0.5063, 0.1738, 0.9002], ["O", 0.3619, 0.1182, 0.9631], ["O", 0.2069, 0.8696, 0.9635], ["O", 0.8376, 0.6643, 0.6245], ["O", 0.66, 0.1755, 0.6705], ["O", 0.499, 0.8391, 0.6675], ["Mg", 0.5746, 0.9643, 0.8747], ["Mg", 0.3329, 0.3454, 0.643], ["B", 0.9318, 0.772, 0.729], ["O", 0.1736, 0.329, 0.9575], ["Mg", 0.685, 0.3323, 0.7982], ["O", 0.577, 0.1126, 0.901], ["Mg", 0.4942, 0.3118, 0.9473], ["O", 0.0621, 0.9053, 0.8245], ["Mg", 0.0239, 0.3952, 0.8005], ["O", 0.6728, 0.8373, 0.6249], ["N", 0.4625, 0.9604, 0.9615], ["B", 0.0634, 0.5307, 0.8996], ["O", 0.3345, 0.1831, 0.6219], ["O", 0.2005, 0.5701, 0.7259], ["N", 0.8608, 0.7387, 0.8006], ["O", 0.3794, 0.108, 0.8539], ["O", 0.6023, 0.8429, 0.9606], ["N", 0.3427, 0.6874, 0.96], ["O", 0.4892, 0.9988, 0.623], ["O", 0.3401, 0.6757, 0.6225], ["O", 0.093, 0.6021, 0.7932], ["Mg", 0.2668, 0.1575, 0.8797], ["B", 0.3412, 0.9824, 0.9614], ["Mg", 0.0419, 0.2984, 0.8851], ["O", 0.4988, 0.506, 0.6219], ["O", 0.7734, 0.2266, 0.7345], ["O", 0.6509, 0.3457, 0.7188], ["O", 0.852, 0.8247, 0.9219], ["Mg", 0.816, 0.3378, 0.6454], ["N", 0.238, 0.7674, 0.8307], ["B", 0.9176, 0.8278, 0.8256], ["O", 0.1688, 0.3486, 0.6232], ["O", 0.1579, 0.2516, 0.7124], ["O", 0.8439, 0.8375, 0.8486], ["O", 0.4364, 0.0617, 0.8087], ["B", 0.2637, 0.3696, 0.7869], ["O", 0.4429, 0.2391, 0.9067], ["O", 0.2022, 0.2828, 0.8731], ["B", 0.4504, 0.6806, 0.8889], ["O", 0.5127, 0.7626, 0.7121], ["O", 0.3614, 0.3691, 0.7682], ["Mg", 0.4881, 0.1623, 0.6399], ["Mg", 0.2404, 0.6819, 0.7616], ["O", 0.7921, 0.6812, 0.7254], ["O", 0.339, 0.0491, 0.67], ["Mg", 0.2813, 0.1778, 0.6961], ["B", 0.6824, 0.2749, 0.7387], ["O", 0.4202, 0.7352, 0.78], ["O", 0.4811, 0.4669, 0.9608], ["O", 0.0104, 0.5361, 0.9635], ["N", 0.1012, 0.6788, 0.9035], ["O", 0.6009, 0.241, 0.7624], ["B", 0.0951, 0.2266, 0.6873], ["O", 0.3609, 0.1202, 0.7281]]}, "definitions": "The barrier for holes is the channel's valence edge less the insulator's, and that for electrons is the insulator's conduction edge less the channel's. By our own rule, the glass's valence edge passes over one filled level for every 20 anions, which in oxides usually puts it 0.2 to 0.7 eV under the highest, and with nitrogen can put it further. Its conduction edge passes over up to as many empty levels that are spread over fewer than ten atoms.", "run_times": ["r²SCAN and HSE06 on the channel's crystal (4 atoms): 11 s on 16 vCPUs (Intel Xeon).", "melt, quench and vibrations of the glass with PET-MAD, 6 runs (134 atoms): 1,848 to 1,910 s each on 4 vCPUs (AMD EPYC).", "r²SCAN relaxation of the glass in the DFT code, 6 runs (134 atoms): 339 to 821 s each on 16 vCPUs (Intel Xeon).", "levels of the glass in the DFT code, once with HSE06 and twice with dielectric-dependent PBE0, 6 runs (134 atoms): 324 to 904 s each on 16 vCPUs (AMD EPYC, Intel Xeon).", "melt and quench of the insulator on the channel with PET-MAD, 10 runs (317 atoms): 910 to 1,846 s each on 16 vCPUs (AMD EPYC, Intel Xeon).", "r²SCAN relaxation of the stack in the DFT code, 10 runs (407 atoms): 368 to 1,564 s each on 16 vCPUs (Intel Xeon)."]}